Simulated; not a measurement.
{"material": "amorphous Sb₅₉Se₄₁", "family": "selector and phase-change alloys", "design": {"base": "Sb", "second": "Se", "second_percent": 41, "third": null, "third_percent": 0, "fourth": null, "fourth_percent": 0}, "nominal_atomic_percent": {"Sb": 59.0, "Se": 41.0}, "method": "A learned potential (a NEP) cooled 6 melts of about 100 atoms (starting temperature 1200 K) at 0.7 to 6.3 K/ps, under 0.3 GPa, and another, PET-MAD, annealed them. r²SCAN+rVV10 then relaxed each glass's atoms and volume at 0 K. The melts were cooled under a load, which was chosen to bring six trial glasses near their measured densities. So fast a quench leaves more disorder than a real glass has, and the composition may really crystallise or unmix. The cells were relaxed in r²SCAN+rVV10 at one k-point, without spin, first by VASP and then more tightly by our DFT code, which moved a cell's atoms by up to 0.74 Å. The density, the neighbours, the spectrum and HSE06's levels are our DFT code's, of the cells as it left them. The moduli, the formation energy and any dielectric constant are VASP's, of the cells as VASP had left them. A cell counts as relaxed if no force is over 0.15 eV/Å. A learned potential proposes how the ions follow a strain or a field, and directions in which it slides are pinned. That can leave one cell's modulus a fifth too high. The moduli are Voigt's averages, an upper bound. Neighbours are counted within 0.4 Å of the sum of their covalent radii but not across four-membered rings, and their means are over the atoms. The mean bond length averages each kind of bond's median. The formation energy is from the elements' crystals and molecules, whose runs had their own cutoff and k-meshes, with no correction. The electrons' responses are plain r²SCAN's. The spectrum is our DFT code's, of independent electrons on a 2×2×2 mesh, with the empty bands raised by HSE06's shift. Tauc's line is fitted where α is 100,000 to 400,000 per cm. The index is at 1550 nm, from that spectrum alone. The index leaves out the defects' absorption, below the Tauc gap or under 0.25 eV in r²SCAN. A nearly gapless cell's index can be a fifth from the others'. The gap between a cell's HSE06 levels is left out where its gap at Γ in r²SCAN+rVV10 is under 0.25 eV, as such a cell may have a lower state with spin. In plain r²SCAN the mean gap of the cells whose HSE06 gaps are given is 0.48 eV at Γ, but 0.25 eV on the spectrum's mesh, so a gap at Γ can overstate a cell's band gap.", "check_against_measurements": {"summary": "Against measurements on chalcogenide films and glasses, this method's mean error, and its root-mean-square error in a change, were: density 3% low and 4% (32 cases, and 1 with no value); Young's modulus 14% low and 20% (32 cases); index 7% high and 11% (18 cases); dielectric constant κ 4% high and 24% (8 cases, and 2 with no value); Tauc gap 22% low and 29% (27 cases). Over amorphous materials of all sorts, they were 1% high and 2% for 50 bond lengths, and 1% high and 13% for 53 coordination numbers. Between like materials the Tauc gap did no better than predicting no change. There were too few cases to judge dielectric constant κ. No formation energy or thermal conductivity was compared. The check didn't have our DFT code's relaxation, spectra and levels, so the errors with those are untested.", "properties": {"density": {"bar": "met", "least_change_taken_as_resolved": "10%"}, "Young's modulus": {"bar": "missed, with an error in a change of 20%, against a bar of 13% and 44% for predicting no change", "least_change_taken_as_resolved": "22%"}, "refractive index": {"bar": "missed, with an error in a change of 11%, against a bar of 3.5% and 22% for predicting no change", "least_change_taken_as_resolved": "13%"}, "mean bond length": {"bar": "missed, with an error in a change of 2.7% among films, against a bar of 2% and 22% for predicting no change", "least_change_taken_as_resolved": "4%"}, "mean coordination number": {"bar": "missed, with an error in a change of 13% (15% among films), against a bar of 10% and 69% for predicting no change", "least_change_taken_as_resolved": "17%"}}, "failed": {"Tauc gap, between like materials": "an error in a change of 29%, against a bar of 9% and 24% for predicting no change"}}, "density_g_per_cm3": {"mean": 5.545, "standard_error": 0.039, "cells": 6}, "youngs_modulus_gpa": null, "refractive_index": null, "tauc_gap_ev": {"mean": 0.612, "standard_error": 0.054, "cells": 6}, "mean_coordination": {"mean": 2.717, "standard_error": 0.016, "cells": 6}, "mean_bond_length_angstrom": {"mean": 2.738, "standard_error": 0.003, "cells": 6}, "formation_energy_ev_per_atom": {"mean": -0.064, "standard_error": 0.004, "cells": 6}, "reuss_lower_bound_on_youngs_modulus_gpa": null, "neighbours": {"Sb": {"Sb": {"number": 1.718, "median_distance_angstrom": 2.903}, "Se": {"number": 1.444, "median_distance_angstrom": 2.64}}, "Se": {"Sb": {"number": 2.077, "median_distance_angstrom": 2.64}}}, "spectrum": {"note": "Near and below the gap it includes the defect states that so fast a quench leaves. There one cell's transition can dominate, and so coarse a mesh can exaggerate it.", "photon_energy_ev": [0.1, 0.6, 1.1, 1.6, 2.1, 2.6, 3.1, 3.6], "epsilon_2": [0.0, 6.376, 6.914, 10.917, 14.516, 16.925, 17.212, 16.001]}, "each_cells_hse06_gap_between_levels_at_gamma_ev": [1.027, 0.612, 0.582, 0.504, null, 0.615], "hse06_shift_of_the_spectrum_ev": 0.248, "each_cells_refractive_index": [4.232, 4.748, 4.579, null, 4.393, 4.107], "notes_on_the_results": {"why_null": "Values of refractive_index and each_cells_refractive_index that aren't known to be sound are left out. Values of youngs_modulus_gpa and reuss_lower_bound_on_youngs_modulus_gpa that aren't known to be sound are left out.", "remarks": ["4 of the 6 melts showed Bragg peaks at first, and ended amorphous only when cooled again, faster.", "Cell 1 gave no response to a field. As VASP had left it, its electrons didn't converge along every axis, and its response is left out.", "Cell 2 gave no response to a field. As VASP had left it, its gap in r²SCAN is under 0.25 eV, which is too narrow for a finite field.", "Cell 3 gave no response to a field. As VASP had left it, its ε∞ was very uneven or far too large, as a level in the gap can make it, and is left out.", "Cell 4 gave no response to a field. As VASP had left it, its gap in r²SCAN is under 0.25 eV on the spectrum's finer mesh, which is too narrow for a finite field, and its response is left out.", "HSE06's highest filled and lowest empty levels at Γ may be a defect's.", "HSE06's shift is how much further apart it puts the six levels on each side of the gap, on average, than r²SCAN does.", "Tauc's line is fitted to the cells' mean r²SCAN spectrum of independent electrons, raised by HSE06's shift, where α is 100,000 to 400,000 cm⁻¹.", "The cells that have a spectrum have a mean density of 5.545 g/cm³."]}, "run_times": ["melt and quench on a learned NEP in LAMMPS, and an anneal on PET-MAD-S 1.6, 6 runs (98 to 102 atoms): 809 to 1,423 s each on 4 vCPUs (AMD EPYC, Intel Xeon).", "r²SCAN+rVV10 relaxation in our DFT code, 6 runs (98 to 102 atoms): 59 to 167 s each on 8 vCPUs (AMD EPYC).", "r²SCAN optical spectrum and HSE06 levels in our DFT code, 6 runs (98 to 102 atoms): 121 to 166 s each on 16 vCPUs (AMD EPYC)."]}